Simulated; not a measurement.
{"formula": "Zr2Ge", "space_group": "I4/mmm", "property": "electric field gradients and quadrupole couplings", "method": {"name": "r²SCAN", "program": "dft", "known_error": "In our tests on 74 crystals, 83 quadrupole couplings of various elements lay typically 10% from the measured ones, and within 25% four times in five, though small ones can be far off."}, "notes": ["The gradients are for atoms at rest. Vzz is the tensor's principal value of largest size. A coupling is the size of eQVzz/h, for the isotope's tabulated quadrupole moment Q (Stone, IAEA, INDC(NDS)-0833, 2021). A site's number counts its element's sites in the structure's order."], "caution": "Some of these results are doubtful; see the notes after them.", "values": {"sites": {"Zr1": {"Vzz_1e21_V_per_m2": -12.6, "asymmetry": 0.68, "isotope": "91Zr", "quadrupole_coupling_size_MHz": 53.4, "highest_NQR_line_MHz": 14.9}, "Zr2": {"Vzz_1e21_V_per_m2": -5.55, "asymmetry": 0.0, "isotope": "91Zr", "quadrupole_coupling_size_MHz": 23.6, "highest_NQR_line_MHz": 7.08}, "Ge": {"Vzz_1e21_V_per_m2": -1.73, "asymmetry": 0.0, "Vzz_axis": "along c (towards a neighbouring Zr)", "isotope": "73Ge", "quadrupole_coupling_size_MHz": 8.19, "highest_NQR_line_MHz": 1.37}}}, "structure": {"cell": {"a": 3.937, "c": 15.483}, "sites": [["Zr", "4c", 0, 0.5, 0], ["Zr", "4e", 0, 0, 0.1803], ["Ge", "4e", 0, 0, 0.3612]], "relaxed_in": "r²SCAN", "starting_structure": "a calculated one from the Alexandria database"}, "ground_state": {"method": "r²SCAN", "program": "dft", "energy_above_hull_meV_per_atom": 57, "magnetic_order": "none"}, "notes_on_the_results": {"notes": ["By Löwdin's projections, Ge's p orbital along the axis of Vzz holds 1.11 electrons, and the two across it 1.08 each on average. These counts move charge from anions to cations, so they compare only between sites with like neighbours, and to about 0.03 electron. In our tests an imbalance of under 0.2 electron followed the gradient poorly.", "At Zr1 and Zr2, a coarser mesh of k-points may change the gradient by up to a quarter, or by 0.04 × 10²¹ V/m² where it is small.", "The remaining notes are on the crystal's structure and ground state.", "The crystal lies 57 meV per atom above another structure of this formula, one built by analogy with a form of Hf₂Ge, in space group I4/mcm."]}, "run_times": {"this_property": ["r²SCAN single point with electric field gradients (6 atoms, 3,456 k-points): 10 s on 16 vCPUs (AMD EPYC).", "r²SCAN single point with electric field gradients (6 atoms, 1,728 k-points): 17 s on 4 vCPUs (AMD EPYC).", "r²SCAN single point (6 atoms, 800 k-points): 15 s on 4 vCPUs (AMD EPYC).", "Together these used 4.8 vCPU-minutes."]}}